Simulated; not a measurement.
{"series": "Capture at the levels of Sn_Hf in hafnon, HfSiO₄", "what_changes": "the charge", "about": "These values are gathered from the members' own records, and the series may have further members that aren't given here. A pair of members is compared in the methods that have both. The methods disagree on it if two put it in opposite orders, each by more than any stated margin, and it's otherwise too close to tell if one is within that margin. Signs are counted likewise. A percentage is null where the mean size is within the margin. Agreement between methods doesn't show that they're right.", "quantities": [{"quantity": "the level above the valence band, in eV", "methods_and_checks": ["DFT, in supercells of 120 to 224 sites, with the screened hybrid HSE06, r²SCAN with 1/ε∞ of exact exchange (DD-r²SCAN), the middle-range hybrid HISS and plain r²SCAN. Each has its own band edges and its own curves, along the line between the two charges' minima. A small v is a vacancy. HSE06's levels passed their lab check, missing 55 measured ones, mostly in Si, Ge and GaN, by 0.13 eV on average (10% of the gap), while HISS's and r²SCAN's failed it. HSE06's differences within a host missed by 0.14 eV, nearly their own mean size, its only three in oxides were about 0.4 eV too shallow, and no gate oxide or silicon nitride was checked."], "members": [{"member": "(+1/0)", "HSE06": 0.06, "DD-r²SCAN": 0.76, "HISS": 0.53}, {"member": "(0/-1)", "note": "-1 is never the stable charge.", "HSE06": 5.19, "DD-r²SCAN": 6.08, "HISS": 6.0, "r²SCAN": 4.42}, {"member": "(-1/-2)", "note": "-1 is never the stable charge.", "HSE06": 5.05, "DD-r²SCAN": 5.92, "HISS": 5.79, "r²SCAN": 4.34}], "agreement": {"margin": 0.03, "all methods": {"on_each_member's_sign": {"agree": 3, "disagree": 0}, "on_each_pair's_order": {"agree": 3, "disagree": 0}}, "DD-r²SCAN against HSE06": {"on_each_member's_sign": {"agree": 3, "disagree": 0}, "on_each_pair's_order": {"agree": 3, "disagree": 0}, "mean_difference": 0.82, "mean_absolute_difference_as_percent_of_the_mean_size": 23.9, "mean_absolute_difference_in_changes_between_members_as_percent_of_their_mean_size": 3.7}, "HISS against HSE06": {"on_each_member's_sign": {"agree": 3, "disagree": 0}, "on_each_pair's_order": {"agree": 3, "disagree": 0}, "mean_difference": 0.673, "mean_absolute_difference_as_percent_of_the_mean_size": 19.6, "mean_absolute_difference_in_changes_between_members_as_percent_of_their_mean_size": 6.6}, "r²SCAN against HSE06": {"on_each_member's_sign": {"disagree": 0}, "on_each_pair's_order": {"disagree": 0}, "mean_difference": -0.74, "mean_absolute_difference_as_percent_of_the_mean_size": 14.5, "mean_absolute_difference_in_changes_between_members_as_percent_of_their_mean_size": 42.9}}}, {"quantity": "the mean of the two charges' relaxation energies, in eV", "methods_and_checks": ["DFT, in supercells of 120 to 224 sites, with the screened hybrid HSE06, r²SCAN with 1/ε∞ of exact exchange (DD-r²SCAN), the middle-range hybrid HISS and plain r²SCAN. Each has its own band edges and its own curves, along the line between the two charges' minima. A small v is a vacancy. These missed their lab check: 20 in HSE06, mostly in GaN, were too large by 0.17 eV on average (53% of their mean), as an offset and not a factor, though changes within a host were good to 28%."], "members": [{"member": "(+1/0)", "note": "HSE06's, DD-r²SCAN's and HISS's rest on an extended curve.", "DD-r²SCAN": 1.59, "HISS": 1.55}, {"member": "(0/-1)", "note": "-1 is never the stable charge.", "HSE06": 1.41, "DD-r²SCAN": 1.51, "HISS": 1.56, "r²SCAN": 1.32}, {"member": "(-1/-2)", "note": "-1 is never the stable charge.", "HSE06": 1.29, "DD-r²SCAN": 1.38, "HISS": 1.42, "r²SCAN": 1.21}]}, {"quantity": "the classical barrier to capturing an electron, in eV, where the level is in the gap and the curves give one under 2.5", "methods_and_checks": ["DFT, in supercells of 120 to 224 sites, with the screened hybrid HSE06, r²SCAN with 1/ε∞ of exact exchange (DD-r²SCAN), the middle-range hybrid HISS and plain r²SCAN. Each has its own band edges and its own curves, along the line between the two charges' minima. A small v is a vacancy. These missed their lab check: half of 16 in HSE06 were 0.12 to 2.3 eV where the measured activation energy is under 0.09, so a high one doesn't show that the real capture is slow."], "members": [{"member": "(+1/0)", "note": "HSE06's is over 2.5."}, {"member": "(0/-1)", "note": "-1 is never the stable charge. r²SCAN's rests on an extended curve.", "HSE06": 0.08, "HISS": 0.07, "r²SCAN": 0.01}, {"member": "(-1/-2)", "note": "-1 is never the stable charge.", "r²SCAN": 0.04}]}, {"quantity": "the classical barrier to capturing a hole, in eV, where the level is in the gap and the curves give one under 2.5", "methods_and_checks": ["DFT, in supercells of 120 to 224 sites, with the screened hybrid HSE06, r²SCAN with 1/ε∞ of exact exchange (DD-r²SCAN), the middle-range hybrid HISS and plain r²SCAN. Each has its own band edges and its own curves, along the line between the two charges' minima. A small v is a vacancy. These missed their lab check: half of 16 in HSE06 were 0.12 to 2.3 eV where the measured activation energy is under 0.09, so a high one doesn't show that the real capture is slow."], "members": [{"member": "(+1/0)", "note": "HSE06's and DD-r²SCAN's rest on an extended curve."}, {"member": "(0/-1)", "note": "-1 is never the stable charge. HSE06's is over 2.5."}, {"member": "(-1/-2)", "note": "-1 is never the stable charge. HSE06's is over 2.5."}]}]}